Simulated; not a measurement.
{"formula": "Gd3InN", "space_group": "Pm-3m", "property": "optical response and colour of a metal", "method": {"name": "r²SCAN", "program": "dft", "known_error": "In our tests on 21 metals, its reflectance near 633 nm missed the measured one by 4 percentage points in the median, but by 19 to 28 in copper, TiN and AuAl₂, and in an earlier test by 38 in VN."}, "notes": ["The spectrum is that of independent particles, without local fields or spin–orbit coupling. The free electrons' damping isn't calculated, but taken as 0.1 eV. The transitions between bands are smeared by 0.1 eV, and their lifetimes, which would smooth peaks and dips, are left out.", "A reflectance is a flat surface's at normal incidence, and the colour is that of its mirror reflection in daylight. They and ε are means over polarisations. The film is free-standing and has that mean ε, and the sunlight is AM1.5G. The sphere is far smaller than the wavelength, and a value for a range is a mean over photon energy.", "These are the figures of the magnetic order that is given, and can change much with that order. The plasma energy and colour can be far off if the moments are false. r²SCAN misplaces the f levels of Gd, so the transitions from or to them are unreliable.", "The lowest plasmon is taken as the first energy at which ε₁ rises through zero with an ε₂ under 2, or under 5 if that zero is sharp. The strongest peak of energy loss can lie far higher. Over 8 eV ε₁ often grazes zero, so the plasmon can be many eV wide, and another zero could have counted. Its energy hasn't been tested against measurement.", "The remaining notes are on the crystal's structure and ground state.", "r²SCAN can choose the wrong magnetic order in a metal."], "structure": {"cell": {"a": 4.876}, "sites": [["Gd", "3c", 0, 0.5, 0.5], ["In", "1a", 0, 0, 0], ["N", "1b", 0.5, 0.5, 0.5]], "relaxed_in": "r²SCAN", "starting_structure": "a measured one from the Crystallography Open Database"}, "values": {"unscreened_plasma_energy_of_free_electrons_eV": 2.75, "lowest_plasmon_eV": 13.04, "interband_onset_eV": null, "reflectance_percent": {"450 nm": 45, "550 nm": 53, "633 nm": 49, "650 nm": 48}, "permittivity_at_633_nm": {"ε1": 11, "ε2": 21}, "interband_ε2": {"0.5 eV": 4.8, "0.75 eV": 8.4, "1 eV": 12, "1.25 eV": 16, "1.5 eV": 16, "2 eV": 22, "3 eV": 11, "5 eV": 7.4}, "colour_CIELAB": {"L*": 78, "a*": -6, "b*": 6, "C*": 8}, "sunlight_absorbed_by_an_opaque_piece_percent": 54, "daylight_through_a_10_nm_film_percent": 21, "absorption_of_a_small_sphere_in_water_um2_per_um3": {"400 to 700 nm": 16, "700 to 1350 nm": 4.3}, "mean_interband_ε2_from_800_to_2500_nm": 12}, "ground_state": {"method": "r²SCAN", "program": "dft", "energy_above_hull_meV_per_atom": 0, "magnetic_order": "ferromagnetic"}, "notes_on_the_results": {"notes": ["The mean ε₁ first rises through zero at 0.54 eV, but with an ε₂ of 11 that is too damped to count as a plasmon. The lowest zero that is sharp, or has little loss, is the plasmon at 13.04 eV.", "Up to 8 eV, the mean ε₂ of the transitions between bands has a local peak of 22 at 2.2 eV. It is already over 1 at 0.3 eV, the lowest energy that is looked at, so no onset is given. A clear window, in which it stays under 1 just above the plasmon, is looked for only where the plasmon lies under 5 eV.", "Between 0.5 and 5 eV, a small sphere of it in water absorbs with its most prominent peak at 3.32 eV, where its cross-section for each volume is 41 μm² per μm³ and ε is −0.74 + 7.6i. By 5 eV that cross-section has risen further, to 55. The sphere's plasmon needs ε₁ near −3.5 and a small ε₂."]}, "run_times": {"this_property": ["r²SCAN single point with independent-particle optics (5 atoms, 1,024 k-points, 70 empty bands, spin-polarised): 6.3 min on 4 vCPUs (AMD EPYC)."]}}